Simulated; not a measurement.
{"formula": "In2Se", "space_group": "Pnnm", "property": "phonon spectrum", "method": {"name": "harmonic phonons by finite displacements in r²SCAN+rVV10", "program": "Our DFT code for the forces and phonopy 4.13 for the interpolation, with our own scripts for the force constants and sums", "known_error": "In our tests of r²SCAN, 11 of 136 crystals with a measured structure had an imaginary mode, and in 7 crystals whose lowest mode was at 20i to 73i cm⁻¹, VASP's lay within 9 cm⁻¹ of it."}, "notes": ["The force constants are from frozen waves at 8 distinct wavevectors, on a superlattice that is at least 7 Å across.", "The electrons are smeared by 0.15 eV, which weakens any anomaly that comes from the Fermi surface.", "The zone's boundary is listed only where a wave doubles the cell.", "In a metal an imaginary mode can depend on the functional: in our test on a compound without moments, one of about 70i cm⁻¹ in r²SCAN was a real 75 in PBEsol.", "The k-points can move a metal's low modes far: in our tests a denser mesh raised one by half in one metal, and made a large imaginary one real in another.", "The dispersion's lines are in the reciprocal axes of the conventional cell, and run from Γ up to the wave that doubles the primitive cell. A point with * is interpolated, which is least sure for the lowest branches, and can make a real mode imaginary. On a superlattice under 10 Å across, a low mode with * can be off by half or more, as one was in our test of HfVGe.", "A negative frequency is an imaginary one.", "Wavevectors q are in the reciprocal axes of the conventional cell."], "caution": "Some of these results are doubtful; see the notes after them.", "values": {"has_imaginary_modes": true, "most_imaginary_frequency_cm-1": -29, "most_imaginary_at": "q = (1/2, 1/2, 1/2)", "highest_frequency_cm-1": 157, "optical_frequencies_at_gamma_cm-1": [12, 14, 15, 22, 24, 24, 27, 29, 29, 35, 36, 36, 37, 41, 42, 44, 46, 47, 49, 50, 52, 54, 55, 56, 58, 61, 62, 63, 65, 67, 72, 74, 79, 80, 81, 82, 84, 90, 94, 94, 95, 95, 96, 96, 100, 103, 105, 106, 108, 116, 116, 117, 117, 117, 118, 118, 121, 125, 126, 129, 130, 136, 139, 146, 146, 153, 155, 157, 157], "frequencies_at_zone_boundary_cm-1": {"q = (1/2, 1/2, 1/2)": [-29, -29, -24, -24, 27, 27, 34, 34, 37, 37, 42, 42, 44, 44, 47, 47, 49, 49, 51, 51, 54, 54, 57, 57, 63, 63, 68, 68, 70, 70, 72, 72, 78, 78, 79, 79, 85, 85, 92, 92, 92, 92, 104, 104, 110, 110, 114, 114, 116, 116, 121, 121, 124, 124, 125, 125, 133, 133, 137, 137, 139, 139, 139, 139, 144, 144, 152, 152, 153, 153, 154, 154], "q = (0, 0, 1/2)": [-29, -29, -24, -24, 25, 25, 34, 34, 36, 36, 41, 41, 44, 44, 50, 50, 53, 53, 55, 55, 57, 57, 58, 58, 60, 60, 61, 61, 66, 66, 73, 73, 76, 76, 81, 81, 92, 92, 92, 92, 97, 97, 107, 107, 110, 110, 114, 114, 117, 117, 119, 119, 121, 121, 128, 128, 130, 130, 137, 137, 139, 139, 140, 140, 145, 145, 150, 150, 153, 153, 155, 155], "q = (0, 1/2, 1/2)": [-27, -27, -26, -26, 30, 30, 33, 33, 38, 38, 43, 43, 46, 46, 48, 48, 51, 51, 53, 53, 57, 57, 59, 59, 59, 59, 63, 63, 67, 67, 74, 74, 79, 79, 79, 79, 88, 88, 93, 93, 93, 93, 103, 103, 112, 112, 114, 114, 118, 118, 123, 123, 123, 123, 124, 124, 134, 134, 138, 138, 139, 139, 139, 139, 145, 145, 150, 150, 153, 153, 154, 154], "q = (1/2, 0, 1/2)": [-26, -26, -26, -26, 24, 24, 29, 29, 38, 38, 41, 41, 42, 42, 48, 48, 52, 52, 54, 54, 56, 56, 59, 59, 59, 59, 69, 69, 70, 70, 73, 73, 76, 76, 78, 78, 88, 88, 93, 93, 96, 96, 106, 106, 110, 110, 113, 113, 115, 115, 118, 118, 122, 122, 127, 127, 130, 130, 136, 136, 139, 139, 140, 140, 144, 144, 152, 152, 153, 153, 155, 155], "q = (0, 1/2, 0)": [9, 9, 13, 13, 19, 19, 23, 23, 26, 26, 33, 33, 36, 36, 36, 36, 41, 41, 43, 43, 46, 46, 50, 50, 52, 52, 56, 56, 57, 57, 62, 62, 73, 73, 76, 76, 83, 83, 84, 84, 92, 92, 92, 92, 96, 96, 97, 97, 105, 105, 108, 108, 113, 113, 116, 116, 118, 118, 120, 120, 125, 125, 132, 132, 141, 141, 145, 145, 155, 155, 156, 156], "q = (1/2, 0, 0)": [10, 10, 16, 16, 21, 21, 26, 26, 27, 27, 30, 30, 35, 35, 37, 37, 42, 42, 44, 44, 47, 47, 50, 50, 54, 54, 57, 57, 59, 59, 69, 69, 69, 69, 73, 73, 78, 78, 81, 81, 93, 93, 96, 96, 100, 100, 103, 103, 106, 106, 110, 110, 117, 117, 117, 117, 118, 118, 120, 120, 124, 124, 128, 128, 143, 143, 145, 145, 154, 154, 155, 155], "q = (1/2, 1/2, 0)": [11, 11, 21, 21, 22, 22, 24, 24, 26, 26, 33, 33, 34, 34, 40, 40, 44, 44, 46, 46, 47, 47, 53, 53, 55, 55, 55, 55, 58, 58, 60, 60, 69, 69, 72, 72, 83, 83, 86, 86, 93, 93, 95, 95, 98, 98, 99, 99, 107, 107, 108, 108, 117, 117, 119, 119, 119, 119, 120, 120, 126, 126, 126, 126, 144, 144, 145, 145, 154, 154, 154, 154]}, "dispersion_cm-1": {"(ζ, 0, 0)": {"ζ = 0": [0, 0, 0, 12, 14, 15, 22, 24, 24, 27, 29, 29, 35, 36, 37, 37, 41, 42, 44, 46, 47, 49, 50, 52, 54, 55, 56, 58, 61, 62, 63, 65, 67, 72, 74, 79, 80, 81, 82, 85, 90, 94, 94, 95, 95, 96, 96, 100, 103, 105, 106, 108, 116, 117, 117, 117, 117, 118, 118, 121, 125, 126, 129, 130, 136, 139, 146, 146, 153, 155, 157, 157], "ζ = 1/4*": [5, 8, 13, 17, 18, 21, 22, 24, 25, 28, 29, 29, 35, 36, 36, 38, 40, 41, 43, 46, 47, 50, 50, 52, 52, 54, 56, 56, 60, 65, 66, 68, 68, 70, 71, 74, 79, 79, 83, 86, 91, 94, 94, 95, 96, 98, 102, 102, 103, 105, 108, 110, 115, 117, 117, 117, 118, 118, 119, 122, 123, 126, 129, 129, 139, 141, 145, 146, 153, 155, 156, 156], "ζ = 1/2": [10, 10, 16, 16, 21, 21, 26, 26, 27, 27, 30, 30, 35, 35, 37, 37, 42, 42, 44, 44, 47, 47, 50, 50, 54, 54, 57, 57, 59, 59, 69, 69, 69, 69, 73, 73, 78, 78, 81, 81, 93, 93, 96, 96, 100, 100, 103, 103, 106, 106, 110, 110, 117, 117, 117, 117, 118, 118, 120, 120, 124, 124, 128, 128, 143, 143, 145, 145, 154, 154, 155, 155]}, "(0, ζ, 0)": {"ζ = 0": [0, 0, 0, 12, 14, 15, 22, 24, 24, 27, 29, 29, 35, 36, 37, 37, 41, 42, 44, 46, 47, 49, 50, 52, 54, 55, 56, 58, 61, 62, 63, 65, 67, 72, 74, 79, 80, 81, 82, 85, 90, 94, 94, 95, 95, 96, 96, 100, 103, 105, 106, 108, 116, 117, 117, 117, 117, 118, 118, 121, 125, 126, 129, 130, 136, 139, 146, 146, 153, 155, 157, 157], "ζ = 1/6*": [-2, 4, 10, 14, 15, 16, 22, 23, 24, 26, 27, 32, 36, 36, 37, 37, 41, 42, 43, 46, 46, 49, 50, 50, 54, 55, 55, 58, 59, 61, 62, 63, 72, 72, 74, 78, 81, 81, 82, 86, 90, 93, 94, 94, 96, 96, 97, 101, 103, 104, 105, 109, 114, 116, 117, 117, 117, 118, 119, 122, 124, 126, 130, 131, 137, 140, 146, 146, 153, 156, 157, 157], "ζ = 1/4*": [1, 6, 14, 15, 16, 20, 20, 22, 24, 26, 27, 33, 36, 37, 37, 37, 41, 42, 43, 46, 46, 49, 50, 50, 54, 54, 56, 56, 58, 60, 62, 63, 72, 73, 74, 77, 81, 82, 82, 87, 90, 91, 93, 93, 96, 96, 97, 101, 104, 104, 106, 109, 113, 116, 116, 117, 118, 118, 119, 122, 123, 126, 131, 131, 138, 140, 145, 146, 154, 156, 156, 157], "ζ = 1/2": [9, 9, 13, 13, 19, 19, 23, 23, 26, 26, 33, 33, 36, 36, 36, 36, 41, 41, 43, 43, 46, 46, 50, 50, 52, 52, 56, 56, 57, 57, 62, 62, 73, 73, 76, 76, 83, 83, 84, 84, 92, 92, 92, 92, 96, 96, 97, 97, 105, 105, 108, 108, 113, 113, 116, 116, 118, 118, 120, 120, 125, 125, 132, 132, 141, 141, 145, 145, 155, 155, 156, 156]}, "(0, 0, ζ)": {"ζ = 0": [0, 0, 0, 12, 14, 15, 22, 24, 24, 27, 29, 29, 35, 36, 37, 37, 41, 42, 44, 46, 47, 49, 50, 52, 54, 55, 56, 58, 61, 62, 63, 65, 67, 72, 74, 79, 80, 81, 82, 85, 90, 94, 94, 95, 95, 96, 96, 100, 103, 105, 106, 108, 116, 117, 117, 117, 117, 118, 118, 121, 125, 126, 129, 130, 136, 139, 146, 146, 153, 155, 157, 157], "ζ = 1/4*": [-23, -22, -22, -15, 21, 24, 25, 29, 31, 34, 35, 36, 41, 42, 43, 44, 45, 48, 50, 51, 52, 53, 54, 58, 60, 61, 61, 61, 65, 68, 70, 80, 80, 81, 83, 84, 86, 87, 93, 93, 93, 94, 96, 98, 102, 105, 107, 110, 112, 113, 113, 114, 118, 119, 120, 120, 123, 126, 127, 129, 131, 131, 132, 133, 139, 140, 146, 146, 150, 152, 152, 154], "ζ = 11/24*": [-29, -29, -24, -24, 22, 28, 31, 35, 36, 36, 39, 42, 43, 45, 49, 52, 52, 53, 54, 55, 57, 58, 58, 59, 60, 61, 61, 61, 64, 67, 72, 74, 75, 77, 80, 83, 90, 92, 92, 93, 96, 98, 106, 106, 109, 112, 112, 115, 116, 117, 118, 119, 121, 121, 127, 128, 130, 130, 136, 137, 138, 139, 139, 140, 145, 145, 150, 150, 153, 153, 154, 155], "ζ = 1/2": [-29, -29, -24, -24, 25, 25, 34, 34, 36, 36, 41, 41, 44, 44, 50, 50, 53, 53, 55, 55, 57, 57, 58, 58, 60, 60, 61, 61, 66, 66, 73, 73, 76, 76, 81, 81, 92, 92, 92, 92, 97, 97, 107, 107, 110, 110, 114, 114, 117, 117, 119, 119, 121, 121, 128, 128, 130, 130, 137, 137, 139, 139, 140, 140, 145, 145, 150, 150, 153, 153, 155, 155]}}, "density_of_states": {"bin_width_cm-1": 10, "percent_of_modes": [1, 1, 5, 7, 8, 10, 7, 4, 6, 7, 6, 8, 8, 6, 5, 6], "percent_imaginary": 4.2}, "mean_frequency_cm-1": null, "zero_point_energy_meV_per_atom": null, "vibrational_entropy_J_per_K_mol_atoms": null, "isochoric_heat_capacity_J_per_K_mol_atoms": null}, "structure": {"cell": {"a": 11.355, "b": 15.185, "c": 3.867}, "sites": [["In", "4g", 0.0886, 0.1136, 0], ["In", "4g", 0.1845, 0.4791, 0], ["In", "4g", 0.2573, 0.7481, 0], ["In", "4g", 0.3943, 0.1291, 0], ["Se", "4g", 0.0687, 0.3192, 0], ["Se", "4g", 0.1576, 0.9176, 0]], "relaxed_in": "r²SCAN+rVV10", "starting_structure": "a calculated one from the Materials Project"}, "ground_state": {"method": "r²SCAN+rVV10", "program": "our DFT code", "energy_above_hull_meV_per_atom": 124, "magnetic_order": "none"}, "notes_on_the_results": {"notes": ["The imaginary modes weren't calculated again with more k-points, although too few can make one where the bands are steep.", "There are imaginary modes at 4 of the 8 wavevectors that were calculated. The lowest calculated mode is 29i cm⁻¹ at q = (1/2, 1/2, 1/2). It has 94% of its kinetic energy on In. In moves furthest. So the crystal, as calculated, would distort at 0 K, unless zero-point motion prevents it. Heat can make such a structure stable, which harmonic phonons can't show.", "The sums over the modes don't count as values, since they need every mode to be real. With every imaginary mode, which is 4.2% of all, taken as a real one of the same size, the sums over the zone give a mean frequency of 84 cm⁻¹, a zero-point energy of 15.6 meV per atom, and at 298 K an entropy of 51.9 and a heat capacity of 24.5 J/(K·mol of atoms).", "The remaining notes are on the crystal's structure and ground state.", "Another structure of this formula, one from Alexandria in space group P-3m1, lies 75 meV per atom below the crystal."]}, "run_times": {"this_property": ["Our DFT code, r²SCAN+rVV10 single point, 101 runs: from 22 s (24 atoms, 64 k-points) to 5.1 min (48 atoms, 32 k-points) on 16 vCPUs, summing to 2.5 h.", "phonopy, phonon spectrum and thermal properties from given force constants (24 atoms): 2 s on 4 vCPUs (AMD EPYC).", "phonopy, phonon density of states from given force constants (24 atoms): 2 s on 4 vCPUs (AMD EPYC).", "phonopy, phonon dispersion from given force constants (24 atoms): 2 s on 4 vCPUs (AMD EPYC).", "Together these used 41 vCPU-hours."]}}